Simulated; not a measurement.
{"formula": "Mo(S2O5)(SO4)", "space_group": "Cc", "property": "orbital make-up of the electronic states", "method": {"name": "r²SCAN+U (U = 2.7 eV on Mo), with Löwdin's projections of the states", "program": "our DFT code", "known_error": "In our tests on eleven compounds of Cr to Ni, VASP's U, which acts on other orbitals than our DFT code's, gave the d states 1 to 9 points more of the valence edge, in one made the lowest empty state another band's, and moved the d states' centre up by up to 0.4 eV and the anion's p down by up to 0.6 in the five where those were compared, while another choice of orbitals often changes a share by 10 to 60% of itself."}, "notes": ["Our DFT code projects the states on free atoms' orbitals, made orthogonal by Löwdin's method, and our own script averages over energy, so counts and shares are approximate.", "A shell's centre is the mean energy of the middle 80% of its filled states, over all its element's atoms, and its marks are the means around their 10% and 90% points. Its count includes its share of the bonds, so a formally empty shell has one too.", "What a shell has below the lowest energy that is counted, as in the 2s bands of N, O and F, is left out, so its count can be short.", "Energies are from the valence-band top, and states are counted down to −12 eV. A shell may have gaps between its marks, so its centre is a mean and needn't be a level. Weight in a distant band can pull a mark far out, and the centre too.", "The U lowers the filled states of the shell that it acts on and raises the empty ones, so these figures depend on its size.", "The shares of the highest filled and the lowest empty state are means over any states that are degenerate with them. Those within 0.3 eV can differ, since a flatter band nearby can outweigh that state.", "The rest of the states lies in shells that aren't named, such as most elements' outer s, or in no orbital, as between the atoms. Most metals' empty p shells aren't projected on, so their neighbours' counts and shares take in part of that weight.", "The remaining notes are on the crystal's structure and ground state.", "The gap in r²SCAN+U may be too narrow, but a U on Mo or W can also open a gap in a crystal that is really a metal.", "r²SCAN+U can choose the wrong magnetic order, or give one to a crystal that really has none."], "caution": "The crystal's structure or ground state is in some doubt; see the notes after the results.", "structure": {"cell": {"a": 13.615, "b": 7.987, "c": 9.104, "beta": 128.38}, "sites": [["Mo", "4a", 0, 0.2499, 0], ["S", "4a", 0.0911, 0.0418, 0.7987], ["S", "4a", 0.251, 0.4873, 0.2447], ["S", "4a", 0.3604, 0.0115, 0.6257], ["O", "4a", 0.073, 0.0483, 0.947], ["O", "4a", 0.0791, 0.147, 0.2545], ["O", "4a", 0.1561, 0.3621, 0.0876], ["O", "4a", 0.192, 0.4173, 0.8024], ["O", "4a", 0.2385, 0.0732, 0.912], ["O", "4a", 0.3149, 0.4282, 0.6879], ["O", "4a", 0.3405, 0.3583, 0.4021], ["O", "4a", 0.4102, 0.1504, 0.2345], ["O", "4a", 0.4437, 0.0463, 0.5745]], "relaxed_in": "r²SCAN+U (U = 2.7 eV on Mo)", "starting_structure": "a calculated one from the Alexandria database"}, "values": {"filled_shells": {"Mo 4d": {"electrons_per_atom": 3.7, "centre_eV": -3.71, "lower_mark_eV": -8.4, "upper_mark_eV": -0.2}, "S 3p": {"electrons_per_atom": 1.8, "centre_eV": -5.85, "lower_mark_eV": -8.4, "upper_mark_eV": -1.4}, "O 2p": {"electrons_per_atom": 4.7, "centre_eV": -3.74, "lower_mark_eV": -7.9, "upper_mark_eV": -0.9}}, "shares_within_0.3_eV_of_the_valence_band_top_percent": {"O 2p": 57, "Mo 4d": 31, "S 3p": 5, "the rest": 6}, "shares_within_0.3_eV_of_the_conduction_band_bottom_percent": {"Mo 4d": 66, "O 2p": 27, "S 3p": 3, "the rest": 4}, "shares_of_the_highest_filled_state_percent": {"O 2p": 59, "Mo 4d": 33, "S 3p": 2, "the rest": 5}, "shares_of_the_lowest_empty_state_percent": {"Mo 4d": 68, "O 2p": 23, "S 3p": 4, "the rest": 5}}, "ground_state": {"method": "r²SCAN+U", "program": "our DFT code", "energy_above_hull_meV_per_atom": 66, "magnetic_order": "antiferromagnetic"}, "notes_on_the_results": {"notes": ["The remaining notes are on the crystal's structure and ground state.", "The electrons with a U may settle in several states, and this is the lowest that a search found in this cell."]}, "run_times": {"this_property": ["Our DFT code, r²SCAN+U single point with density of states (26 atoms, 5×5×5 k-mesh, 10×10×10 k-mesh for the density of states, spin-polarised): 14 min on 16 vCPUs (AMD EPYC)."]}}